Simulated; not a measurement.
{"material": "amorphous SiO₂/largely crystalline HfO₂ with an oxide layer of 75% Nb and 25% Al", "family": "dipole layers between amorphous silica and largely crystalline hafnia", "design": {"dopant": "Nb", "codopant": "Al", "share": 25}, "added_cations_1e14_per_cm2": {"Al": 1.81, "Nb": 5.44}, "method": "Learned potentials made this structure. NEP89 quenched the two films, and PET-MAD relaxed them, and then, with every mass set to 25 u, melted the middle of the stack at 5000 K, held it at 3200 K for 4.5 ps, cooled it to 1400 K in 9 ps and then to 100 K, and relaxed it. r²SCAN at 500 eV (PAW, Γ point, dipole correction) then relaxed it for up to 12 steps, towards 0.12 eV/Å. Atoms tagged 0 stayed where the potentials put them, and those tagged 2 moved as one body. The undoped stacks' and crystalline oxides' values were calculated beforehand in the DFT code, with the same PAW files. A threshold shift is the vacuum step of a blank, which is the same stack with a layer of HfO₂, less this stack's.", "check_against_measurements": "This method missed its check: for six elements, differences between mean shifts were 0.32 V off, where 0.25 was allowed and predicting no change gives 0.44. That supports a large change's direction, and not its size. The other quantities are unchecked. Measured with Al alone, in other stacks: +40 mV for each 10¹⁴/cm² (Suarez-Segovia et al., IEEE Electron Device Letters), and +0.12 V for 0.56 nm of its oxide (Zheng et al., IEEE Transactions on Electron Devices, 2022). No measured shift was compared for Nb.", "limits": "There is no silicon channel, gate metal or fixed charge, and the layer was put at the interface by hand. The potentials have no explicit long-range electrostatics. PET-MAD's energies favour large dipoles more than r²SCAN's do, so it probably exaggerates differences between layers. The slab's free faces can set its gap. The melt's height is fixed by an assumed volume for each oxide, which the added thickness mostly repeats.", "note": "This is one small glass. Its step scatters from glass to glass by 0.6 to 1.2 V, depending on the layer, so only the mean of many is a prediction. A state's shares are as the DFT code divides it among the atoms, and another division would give other shares.", "zero_of_the_shifts": "The blank only adds HfO₂ to HfO₂, which should shift nothing, yet its vacuum step lies 0.26 ± 0.05 V from that of the stack with no layer, for an unknown cause. So the zero of these shifts is unsure by about that much, and those from the blank were mostly more negative than the measured ones. This layer's mean shift is negative from the blank and positive from the stack with no layer, so the calculation doesn't show which way it moves a threshold.", "threshold_shift_of_all_cells_V": {"mean": -0.023, "standard_error": 0.067, "cells": 127, "mean_from_the_stack_with_no_layer": 0.238}, "r2SCAN": {"vacuum_step_hafnia_less_silica_eV": -0.979, "slab_gap_eV": 3.234, "highest_filled_state_shares": {"Si": 0.0, "O": 0.93, "Hf": 0.05, "Nb": 0.02, "Al": 0.0}, "lowest_empty_state_shares": {"Si": 0.01, "O": 0.31, "Hf": 0.02, "Nb": 0.66, "Al": 0.0}, "threshold_shift_V": -0.862, "largest_force_left_eV_per_angstrom": 0.071, "dopants": {"Al": {"effective_coordination_number": 3.96, "oxygen_bond_angstrom": 1.79, "share_of_its_oxygens_on_Si": 0.0, "share_of_its_oxygens_on_Hf": 0.29}, "Nb": {"effective_coordination_number": 4.5, "oxygen_bond_angstrom": 1.915, "share_of_its_oxygens_on_Si": 0.17, "share_of_its_oxygens_on_Hf": 0.43}}, "Si_O_Si_bridges": 46, "oxygens_on_one_Si": 4, "O_O_bonds": 0}, "structure_from_the_learned_potentials": {"cell_angstrom": [10.5, 10.5, 30.0], "elements": "Si O O O O Si Si O O O Si O Si O O Si Si O Si Si O O O O O O O Si O O Si O O O O O O O Si O Si Si O O Si O Si O O O O Si O O O O Si O O O Si O O Si O O Si O O Si Si Si O O O O Hf O O Hf Hf O O O O O Hf O O O O O Hf O O O Hf O O O O O O Hf O O Hf Hf Hf O O O O O Hf O O Hf Hf Hf O O Hf O O Hf O O O O Hf Hf O O Hf O Hf O Hf Hf O Hf Hf O Nb O Nb O O O Nb O O O O Nb O Al O O O O O O Nb O O Nb Al O", "tags": "11111010010010001101010101001101001111001001101010010010000111100101101111211121121112111212112221221111212212122111111222222121212211222212222211111111111111111111111111", "positions_angstrom": [[8.442, 3.059, 12.709], [2.047, 0.143, 18.987], [2.276, 8.577, 11.594], [7.454, 8.997, 12.241], [5.371, 2.868, 18.884], [1.683, 9.349, 6.149], [9.134, 6.967, 9.757], [3.358, 4.165, 8.745], [4.925, 0.256, 5.907], [8.595, 8.42, 10.111], [9.61, 0.079, 6.334], [5.833, 0.377, 8.374], [2.922, 2.073, 11.766], [0.012, 7.313, 9.026], [5.95, 8.423, 5.577], [5.747, 9.278, 8.644], [7.896, 1.856, 10.182], [2.118, 3.406, 12.233], [7.364, 8.308, 6.422], [5.817, 1.647, 12.182], [2.105, 6.207, 7.993], [0.339, 5.228, 12.917], [8.967, 1.576, 6.156], [9.727, 2.565, 13.564], [4.511, 8.769, 7.698], [5.677, 9.039, 10.202], [7.072, 8.589, 8.005], [4.584, 9.181, 6.104], [8.732, 2.88, 11.122], [2.066, 0.712, 12.144], [1.116, 0.447, 8.454], [4.358, 2.27, 12.551], [8.209, 4.13, 6.846], [3.106, 8.949, 5.426], [8.936, 7.098, 13.549], [2.787, 6.108, 12.476], [6.325, 1.98, 10.656], [7.141, 0.163, 20.887], [8.014, 2.541, 7.078], [8.266, 6.064, 8.746], [8.286, 7.777, 14.864], [0.682, 6.831, 7.621], [0.907, 7.991, 6.543], [10.269, 9.572, 11.925], [5.864, 9.1, 11.809], [1.533, 2.036, 8.439], [8.739, 9.476, 11.3], [8.243, 2.182, 8.65], [1.524, 5.112, 10.416], [2.145, 10.183, 7.461], [6.48, 2.259, 6.67], [1.332, 9.903, 11.448], [10.131, 0.107, 7.891], [10.202, 5.732, 6.965], [7.064, 2.227, 13.104], [7.892, 6.78, 6.252], [8.597, 5.654, 7.196], [3.987, 2.076, 7.479], [8.492, 9.428, 6.014], [9.298, 6.163, 11.118], [1.696, 4.965, 12.045], [3.599, 6.634, 10.107], [8.615, 3.897, 15.523], [5.31, 1.259, 7.111], [0.48, 10.253, 5.455], [3.343, 2.016, 10.192], [3.064, 2.584, 8.677], [1.224, 10.301, 9.901], [4.773, 7.952, 12.243], [2.675, 5.5, 9.312], [3.376, 7.347, 11.588], [9.328, 5.804, 12.671], [8.581, 0.529, 18.71], [3.681, 2.595, 20.762], [1.938, 9.238, 22.76], [1.773, 2.666, 15.079], [7.215, 9.38, 19.312], [3.98, 1.736, 16.497], [8.936, 9.238, 22.759], [3.67, 9.38, 19.296], [1.984, 6.731, 20.437], [3.688, 8.912, 24.573], [3.758, 7.907, 20.689], [2.076, 8.155, 18.859], [0.119, 0.123, 20.792], [1.934, 1.266, 22.559], [0.365, 4.14, 19.152], [0.285, 5.302, 20.866], [3.571, 5.334, 20.946], [5.437, 3.986, 22.759], [5.355, 0.266, 18.774], [8.938, 3.99, 22.762], [5.469, 6.773, 20.498], [7.272, 9.262, 17.231], [3.687, 1.219, 24.513], [0.186, 6.471, 24.523], [3.689, 10.351, 23.042], [0.176, 4.26, 16.852], [7.187, 6.47, 24.518], [1.938, 3.99, 22.757], [0.301, 7.833, 20.689], [7.152, 2.668, 20.674], [5.426, 8.198, 18.684], [5.422, 1.543, 20.471], [0.19, 3.66, 24.572], [4.811, 9.769, 16.346], [5.437, 7.766, 24.149], [0.186, 10.353, 23.043], [6.927, 4.199, 19.237], [7.186, 3.66, 24.574], [2.138, 5.506, 18.739], [0.186, 8.914, 24.572], [8.935, 1.266, 22.562], [1.976, 2.923, 18.92], [3.696, 4.056, 19.277], [7.014, 4.362, 17.178], [7.756, 6.088, 18.632], [8.886, 1.66, 20.399], [8.965, 6.748, 20.297], [8.936, 7.766, 24.149], [8.938, 6.517, 22.565], [3.688, 6.47, 24.521], [5.436, 2.514, 24.148], [5.435, 1.265, 22.562], [0.187, 1.22, 24.515], [1.908, 1.534, 20.442], [7.185, 8.911, 24.573], [3.778, 0.074, 20.905], [5.435, 6.513, 22.565], [8.914, 3.488, 18.924], [8.937, 2.515, 24.148], [1.936, 7.767, 24.152], [7.204, 5.371, 20.944], [8.992, 8.485, 19.212], [0.187, 5.105, 23.049], [5.438, 9.236, 22.756], [3.688, 5.104, 23.047], [7.188, 1.219, 24.519], [0.389, 9.286, 19.238], [7.188, 5.102, 23.047], [1.936, 6.517, 22.568], [1.937, 2.515, 24.144], [7.188, 10.353, 23.045], [3.687, 3.661, 24.572], [8.838, 10.406, 16.692], [9.841, 1.463, 16.163], [5.599, 8.178, 16.614], [2.655, 5.059, 15.107], [7.122, 7.909, 20.698], [8.378, 0.387, 10.627], [8.828, 5.293, 17.14], [8.234, 4.648, 12.954], [0.153, 2.626, 20.604], [6.925, 1.484, 16.409], [8.787, 6.794, 16.073], [3.673, 3.342, 15.609], [6.649, 7.709, 15.069], [5.386, 0.87, 17.038], [1.13, 7.109, 16.242], [10.315, 9.588, 17.269], [10.05, 5.958, 18.568], [8.729, 9.328, 15.074], [5.43, 3.544, 15.012], [5.491, 0.066, 12.376], [10.464, 2.954, 15.318], [3.698, 4.263, 17.199], [5.244, 5.421, 19.088], [2.422, 6.059, 16.657], [6.965, 3.19, 15.851], [4.1, 7.087, 16.537]]}, "structure_after_r2SCAN": {"cell_angstrom": [10.5, 10.5, 30.0], "elements": "Si O O O O Si Si O O O Si O Si O O Si Si O Si Si O O O O O O O Si O O Si O O O O O O O Si O Si Si O O Si O Si O O O O Si O O O O Si O O O Si O O Si O O Si O O Si Si Si O O O O Hf O O Hf Hf O O O O O Hf O O O O O Hf O O O Hf O O O O O O Hf O O Hf Hf Hf O O O O O Hf O O Hf Hf Hf O O Hf O O Hf O O O O Hf Hf O O Hf O Hf O Hf Hf O Hf Hf O Nb O Nb O O O Nb O O O O Nb O Al O O O O O O Nb O O Nb Al O", "tags": "11111010010010001101010101001101001111001001101010010010000111100101101111211121121112111212112221221111212212122111111222222121212211222212222211111111111111111111111111", "positions_angstrom": [[8.542, 2.798, 12.763], [2.0, -0.622, 19.129], [2.291, 8.534, 11.574], [7.464, 8.995, 12.277], [5.318, 2.109, 19.006], [1.683, 9.349, 6.149], [9.169, 6.872, 9.797], [3.358, 4.165, 8.745], [4.925, 0.256, 5.907], [8.593, 8.281, 10.215], [9.61, 0.079, 6.334], [5.833, 0.377, 8.374], [2.975, 2.019, 11.744], [0.012, 7.313, 9.026], [5.95, 8.423, 5.577], [5.747, 9.278, 8.644], [7.937, 1.768, 10.173], [2.178, 3.349, 12.209], [7.364, 8.308, 6.422], [5.854, 1.552, 12.182], [2.105, 6.207, 7.993], [0.396, 5.123, 12.903], [8.967, 1.576, 6.156], [9.81, 2.204, 13.578], [4.511, 8.769, 7.698], [5.694, 9.0, 10.197], [7.072, 8.589, 8.005], [4.584, 9.181, 6.104], [8.832, 2.683, 11.167], [2.119, 0.664, 12.124], [1.116, 0.447, 8.454], [4.408, 2.213, 12.522], [8.209, 4.13, 6.846], [3.106, 8.949, 5.426], [8.876, 6.815, 13.575], [2.817, 6.061, 12.49], [6.379, 1.921, 10.675], [7.072, -0.604, 21.023], [8.014, 2.541, 7.078], [8.266, 6.064, 8.746], [8.224, 7.187, 15.003], [0.682, 6.831, 7.621], [0.907, 7.991, 6.543], [10.288, 9.553, 11.927], [5.884, 9.039, 11.805], [1.533, 2.036, 8.439], [8.753, 9.418, 11.316], [8.243, 2.182, 8.65], [1.541, 5.09, 10.42], [2.145, 10.183, 7.461], [6.48, 2.259, 6.67], [1.353, 9.869, 11.44], [10.131, 0.107, 7.891], [10.202, 5.732, 6.965], [7.136, 1.999, 13.127], [7.892, 6.78, 6.252], [8.597, 5.654, 7.196], [3.987, 2.076, 7.479], [8.492, 9.428, 6.014], [9.3, 5.966, 11.106], [1.749, 4.902, 12.042], [3.609, 6.609, 10.112], [8.556, 3.204, 15.618], [5.31, 1.259, 7.111], [0.48, 10.253, 5.455], [3.378, 1.982, 10.166], [3.064, 2.584, 8.677], [1.224, 10.285, 9.895], [4.8, 7.884, 12.236], [2.675, 5.5, 9.312], [3.392, 7.306, 11.598], [9.361, 5.584, 12.66], [8.435, -0.166, 18.845], [3.617, 1.828, 20.878], [1.875, 8.457, 22.88], [1.749, 1.946, 15.162], [7.149, 8.617, 19.449], [3.942, 1.033, 16.626], [8.873, 8.457, 22.878], [3.616, 8.609, 19.423], [1.926, 5.968, 20.565], [3.625, 8.13, 24.692], [3.696, 7.141, 20.819], [2.022, 7.386, 18.982], [0.048, -0.639, 20.9], [1.87, 0.484, 22.678], [0.288, 3.384, 19.269], [0.218, 4.536, 20.978], [3.503, 4.563, 21.063], [5.374, 3.205, 22.878], [5.295, -0.48, 18.896], [8.875, 3.209, 22.882], [5.41, 6.009, 20.623], [7.201, 8.539, 17.375], [3.623, 0.438, 24.632], [0.123, 5.69, 24.643], [3.625, 9.57, 23.162], [0.132, 3.551, 16.944], [7.124, 5.689, 24.638], [1.875, 3.208, 22.877], [0.237, 7.064, 20.806], [7.089, 1.918, 20.806], [5.378, 7.451, 18.832], [5.362, 0.78, 20.597], [0.126, 2.879, 24.691], [4.75, 9.054, 16.472], [5.374, 6.984, 24.268], [0.123, 9.572, 23.163], [6.878, 3.437, 19.344], [7.122, 2.879, 24.693], [2.064, 4.748, 18.865], [0.123, 8.132, 24.691], [8.872, 0.485, 22.681], [1.903, 2.164, 19.045], [3.634, 3.289, 19.395], [6.967, 3.618, 17.29], [7.681, 5.364, 18.709], [8.815, 0.91, 20.551], [8.902, 6.002, 20.418], [8.873, 6.985, 24.269], [8.875, 5.736, 22.684], [3.625, 5.688, 24.64], [5.373, 1.733, 24.268], [5.371, 0.484, 22.682], [0.123, 0.438, 24.634], [1.84, 0.775, 20.565], [7.122, 8.13, 24.692], [3.731, -0.7, 21.026], [5.372, 5.732, 22.684], [8.856, 2.732, 19.025], [8.874, 1.733, 24.267], [1.873, 6.986, 24.272], [7.167, 4.61, 21.045], [8.933, 7.744, 19.335], [0.124, 4.324, 23.169], [5.375, 8.455, 22.876], [3.625, 4.322, 23.167], [7.124, 0.437, 24.639], [0.341, 8.525, 19.354], [7.124, 4.32, 23.166], [1.872, 5.736, 22.687], [1.874, 1.733, 24.264], [7.125, 9.571, 23.165], [3.624, 2.879, 24.692], [8.738, 9.802, 16.864], [9.743, 0.79, 16.145], [5.554, 7.474, 16.743], [2.609, 4.365, 15.241], [7.067, 7.135, 20.827], [8.38, 0.259, 10.512], [8.752, 4.594, 17.223], [8.354, 4.378, 13.031], [0.085, 1.868, 20.728], [6.88, 0.758, 16.54], [8.745, 6.079, 16.099], [3.63, 2.632, 15.725], [6.591, 7.071, 15.173], [5.325, 0.142, 17.176], [1.104, 6.416, 16.37], [10.238, 9.005, 17.447], [9.977, 5.208, 18.671], [8.648, 8.726, 15.279], [5.391, 2.805, 15.14], [5.452, -0.009, 12.356], [10.454, 2.304, 15.405], [3.64, 3.532, 17.327], [5.193, 4.652, 19.225], [2.371, 5.353, 16.808], [6.934, 2.463, 15.954], [4.047, 6.384, 16.719]]}, "run_times": ["melt and quench of 2 cells with the learned potential PET-MAD, 64 runs (170 atoms): 2,141 to 6,332 s each on 4 vCPUs (AMD EPYC, Intel Xeon).", "r²SCAN relaxation, 128 runs (170 atoms): 119 to 1,205 s each on 16 vCPUs (AMD EPYC, Intel Xeon).", "HSE06 single point, 4 runs (170 atoms): 407 to 812 s each on 16 vCPUs (AMD EPYC)."]}